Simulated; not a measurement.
{"formula": "Sr2AgSn3", "space_group": "Pmm2", "property": "plasma frequency and Fermi velocity", "method": {"name": "r²SCAN", "program": "The DFT code and BoltzTraP2 26.3.1", "known_error": "In our tests on 28 metals, its plasma frequencies missed the measured ones by 13% in the median and were mostly too high, most of all in the magnets Fe and FeSn, at 1.7 and 2.6 times the measured."}, "notes": ["BoltzTraP2 interpolated the bands from 195 irreducible k-points. The sums over the Fermi surface are at 300 K, without spin–orbit coupling. The plasma frequency is Drude's, unscreened. All electrons are taken to have one mean free path λ, which isn't calculated. Correlations that make electrons heavier are left out."], "values": {"plasma_frequency_eV": 2.86, "rms_fermi_velocity_1e5_m_per_s": 5.41, "resistivity_times_mean_free_path_1e-16_ohm_m2": 34.6, "lowest_plasma_frequency_eV": 2.13, "highest_plasma_frequency_eV": 3.27, "resistivity_times_mean_free_path_along_best_axis_1e-16_ohm_m2": 28.0, "resistivity_times_mean_free_path_along_worst_axis_1e-16_ohm_m2": 54.0}, "structure": {"cell": {"a": 4.745, "b": 4.829, "c": 8.143}, "sites": [["Sr", "1a", 0, 0, 0], ["Sr", "1b", 0, 0.5, 0.4975], ["Ag", "1c", 0.5, 0, 0.3188], ["Sn", "1c", 0.5, 0, 0.6492], ["Sn", "1d", 0.5, 0.5, 0.18], ["Sn", "1d", 0.5, 0.5, 0.8364]], "relaxed_in": "r²SCAN", "starting_structure": "a calculated one from the Alexandria database"}, "ground_state": {"method": "r²SCAN", "program": "dft", "energy_above_hull_meV_per_atom": 39, "magnetic_order": "none"}, "notes_on_the_results": {"notes": ["The plasma frequency is 3.27 eV along b, 3.05 along a and 2.13 along c, with a root mean square of 2.86. On their own k-mesh, these sums have 0.33 states per eV and atom at the Fermi level.", "The resistivity times λ is 28.0 × 10⁻¹⁶ Ω m² along b, 30.9 along a and 54.0 along c, with a harmonic mean of 34.6."]}, "run_times": {"this_property": ["r²SCAN single point with band energies (6 atoms, 240 k-points, bands at 80 k-points): 30 s on 4 vCPUs (Intel Xeon).", "r²SCAN single point with band energies, 2 runs (6 atoms, 240 k-points): 9 s (bands at 195 k-points) and 17 s (bands at 320 k-points) on 16 vCPUs (AMD EPYC).", "BoltzTraP2, band interpolation and Boltzmann transport, 2 runs (6 atoms, 4 bands): 4 s (80 irreducible k-points) and 4 s (195 irreducible k-points) on 4 vCPUs (Intel Xeon).", "Together these used 9.5 vCPU-minutes."]}}